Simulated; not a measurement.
{"material": "amorphous La₂Ti₂O₇ on InGaAs₂", "family": "amorphous insulators on silicon, germanium and other cubic channels", "design": {"channel": "InGaAs2", "host": "Ti", "guest": "La", "share": 0.5, "nitrogen": 0}, "what": "one cell of amorphous La₂Ti₂O₇", "formula": "La18Ti18O63", "method": "Quenched from the melt with the learned potential PET-MAD, which also gave the vibrations, and relaxed with its cell in r²SCAN (our DFT code). The gap with vibrations is from one snapshot, so its difference from the gap at rest is noisy. A gap is at Γ. It passes over one filled level for every 20 anions, and up to as many empty ones that are spread over fewer than ten atoms. The optical permittivity is from r²SCAN in VASP.", "check_against_measurements": {"summary": "This method failed its check, against internal photoemission from one group on 12 channels and photoemission from seven groups on silicon. Between channels, a change in the insulator's conduction edge over the channel's valence edge was 0.68 eV off (root mean square), where 0.5 was allowed and predicting no change gives 0.70. A change of insulator was 0.69 eV off for electrons, against 0.64, and 0.87 for holes, against 0.92. Without silica, both were about twice as far off as predicting no change. Against internal photoemission, the conduction edges of insulators other than silica lay 0.5 eV too low on silicon, on average, and 0.5 eV too high on germanium. Barriers for holes were 0.7 eV too high on average, and Al₂O₃'s and HfO₂'s on silicon 0.9 to 2.3 eV too high. Nine of the alloy channels weren't compared, SiGe among them. The channel's gap, which the barrier for electrons subtracts, is unchecked, as are the density, the permittivity and the bonds.", "properties": {}}, "caveats": ["By our own rule, a cell is partly crystallised if its cations' strongest Bragg peak is over half a perfect crystal's. Glassy ones have 0.15 to 0.4 of it, and some lie between.", "The hybrid's gaps of these glasses can miss those of real films by about 2 eV either way. Silica's is 9.9 eV against a measured 8.9 (Afanas'ev and Stesmans, 2000)."], "quench_ps": 14.4, "partly_crystallised": false, "density_g_cm3": 5.188, "optical_permittivity_zz": 4.46, "gap_ev": {"r2scan": 3.625, "hse06": 4.83, "dielectric_dependent_pbe0": 5.35, "dielectric_dependent_pbe0_with_vibrations": 5.252}, "cations": {"La": {"anions_around": 7.556, "median_bond_angstrom": 2.536}, "Ti": {"anions_around": 5.222, "median_bond_angstrom": 1.915}}, "largest_force_left_ev_angstrom": 0.04, "structure_from_learned_potential": {"lattice_angstrom": [[11.181, 0.0, 0.0], [0.0, 11.181, 0.0], [0.0, 0.0, 11.181]], "sites_fractional": [["O", 0.4824, 0.6181, 0.9179], ["La", 0.3027, 0.4035, 0.2454], ["La", 0.0784, 0.7016, 0.8062], ["O", 0.3259, 0.1195, 0.942], ["O", 0.5011, 0.5154, 0.2217], ["O", 0.1548, 0.3592, 0.6162], ["O", 0.0903, 0.4778, 0.1716], ["La", 0.4371, 0.7318, 0.1159], ["O", 0.5199, 0.9093, 0.0194], ["O", 0.5608, 0.3264, 0.6635], ["Ti", 0.1551, 0.2459, 0.4803], ["O", 0.0385, 0.8355, 0.3433], ["O", 0.6234, 0.0298, 0.7982], ["O", 0.5902, 0.1593, 0.0382], ["O", 0.4325, 0.252, 0.2322], ["La", 0.9458, 0.0498, 0.8608], ["O", 0.156, 0.0645, 0.7639], ["O", 0.3156, 0.5452, 0.0664], ["Ti", 0.6421, 0.5596, 0.9308], ["O", 0.5596, 0.7815, 0.2941], ["O", 0.6929, 0.5354, 0.7769], ["La", 0.8139, 0.2265, 0.4212], ["O", 0.3701, 0.3881, 0.8536], ["O", 0.424, 0.9858, 0.5401], ["Ti", 0.6362, 0.8922, 0.9155], ["O", 0.2016, 0.8748, 0.5875], ["O", 0.0472, 0.6023, 0.3796], ["O", 0.6741, 0.1226, 0.5521], ["Ti", 0.0601, 0.1851, 0.1673], ["Ti", 0.2536, 0.9757, 0.8957], ["La", 0.2092, 0.2614, 0.8183], ["Ti", 0.8428, 0.7153, 0.0112], ["O", 0.7397, 0.1405, 0.2214], ["O", 0.204, 0.0953, 0.4979], ["O", 0.1462, 0.5124, 0.919], ["O", 0.8695, 0.03, 0.4046], ["O", 0.9787, 0.7197, 0.5966], ["La", 0.7325, 0.926, 0.3004], ["O", 0.1045, 0.2604, 0.0328], ["O", 0.4239, 0.5292, 0.6126], ["O", 0.281, 0.6697, 0.8153], ["Ti", 0.292, 0.0167, 0.6349], ["La", 0.4325, 0.7462, 0.6969], ["O", 0.6943, 0.5516, 0.5445], ["Ti", 0.9213, 0.7083, 0.3119], ["Ti", 0.6803, 0.4282, 0.6492], ["La", 0.2199, 0.7408, 0.4116], ["O", 0.0278, 0.6907, 0.0235], ["Ti", 0.4666, 0.8908, 0.3975], ["Ti", 0.1488, 0.5959, 0.0816], ["O", 0.8719, 0.7896, 0.1696], ["La", 0.6151, 0.341, 0.1857], ["O", 0.961, 0.0689, 0.1071], ["O", 0.2115, 0.7061, 0.1858], ["Ti", 0.9752, 0.4462, 0.2991], ["Ti", 0.0225, 0.5696, 0.5488], ["O", 0.7715, 0.9647, 0.9891], ["O", 0.8498, 0.9648, 0.6816], ["O", 0.5401, 0.0257, 0.332], ["O", 0.6113, 0.4148, 0.9798], ["Ti", 0.7473, 0.116, 0.0624], ["La", 0.9423, 0.3883, 0.984], ["O", 0.9674, 0.5038, 0.6941], ["Ti", 0.9695, 0.3366, 0.652], ["O", 0.6739, 0.7296, 0.0086], ["La", 0.517, 0.217, 0.8411], ["O", 0.8612, 0.5496, 0.2591], ["Ti", 0.2944, 0.4734, 0.5471], ["La", 0.7724, 0.721, 0.6519], ["O", 0.8061, 0.3233, 0.6367], ["La", 0.0933, 0.8923, 0.1372], ["La", 0.545, 0.5923, 0.4045], ["La", 0.4002, 0.0613, 0.1476], ["O", 0.3493, 0.9236, 0.7762], ["O", 0.3124, 0.3244, 0.4598], ["O", 0.9934, 0.2727, 0.799], ["O", 0.8724, 0.7602, 0.8575], ["La", 0.0141, 0.9647, 0.5254], ["O", 0.3409, 0.889, 0.2975], ["O", 0.1151, 0.2841, 0.3247], ["Ti", 0.6891, 0.9954, 0.6445], ["O", 0.8233, 0.2173, 0.9633], ["O", 0.425, 0.7493, 0.4881], ["O", 0.6201, 0.7961, 0.7812], ["O", 0.1788, 0.595, 0.5871], ["La", 0.4871, 0.197, 0.4831], ["O", 0.6326, 0.3324, 0.3951], ["O", 0.8114, 0.7487, 0.4119], ["O", 0.9994, 0.1997, 0.55], ["O", 0.8139, 0.5554, 0.9953], ["O", 0.3637, 0.1668, 0.6851], ["O", 0.6497, 0.8723, 0.5467], ["O", 0.0907, 0.9084, 0.9144], ["Ti", 0.3303, 0.535, 0.9019], ["O", 0.1831, 0.0834, 0.1931], ["O", 0.954, 0.4198, 0.4684], ["O", 0.2886, 0.897, 0.0376], ["O", 0.3168, 0.5449, 0.3986], ["O", 0.9183, 0.3155, 0.211]]}, "structure_after_r2scan": {"lattice_angstrom": [[11.573, -0.333, 0.028], [-0.333, 11.232, -0.376], [0.028, -0.376, 10.782]], "sites_fractional": [["O", 0.4917, 0.6195, 0.9142], ["La", 0.3117, 0.3907, 0.2433], ["La", 0.0918, 0.7185, 0.7959], ["O", 0.3307, 0.1333, 0.9428], ["O", 0.4984, 0.4988, 0.2341], ["O", 0.1461, 0.3634, 0.6126], ["O", 0.1012, 0.465, 0.1635], ["La", 0.4232, 0.7393, 0.1204], ["O", 0.5548, 0.9054, 0.0661], ["O", 0.5485, 0.3485, 0.6432], ["Ti", 0.1524, 0.2435, 0.4767], ["O", 0.0479, 0.8439, 0.3488], ["O", 0.6393, 0.0219, 0.8594], ["O", 0.5677, 0.1844, 0.033], ["O", 0.4502, 0.2526, 0.2566], ["La", 0.9576, 0.05, 0.891], ["O", 0.1516, 0.0638, 0.7715], ["O", 0.3245, 0.5419, 0.0696], ["Ti", 0.649, 0.5532, 0.9126], ["O", 0.5575, 0.7786, 0.2996], ["O", 0.6904, 0.5342, 0.7528], ["La", 0.8234, 0.2201, 0.3909], ["O", 0.3785, 0.3834, 0.846], ["O", 0.3927, 0.9949, 0.5209], ["Ti", 0.6615, 0.8647, 0.9497], ["O", 0.1699, 0.8782, 0.5937], ["O", 0.0464, 0.6117, 0.3773], ["O", 0.6188, 0.1223, 0.6373], ["Ti", 0.0749, 0.1843, 0.1655], ["Ti", 0.2573, 0.9896, 0.8958], ["La", 0.2045, 0.269, 0.8181], ["Ti", 0.867, 0.6925, 0.0043], ["O", 0.7234, 0.1365, 0.1966], ["O", 0.1823, 0.0906, 0.4944], ["O", 0.1697, 0.4768, 0.9122], ["O", 0.84, 0.0244, 0.4029], ["O", 0.969, 0.7156, 0.6], ["La", 0.7318, 0.9161, 0.2577], ["O", 0.08, 0.2276, 0.0055], ["O", 0.4011, 0.5456, 0.6276], ["O", 0.2834, 0.6742, 0.8424], ["Ti", 0.2714, 0.021, 0.6273], ["La", 0.4386, 0.7557, 0.7182], ["O", 0.6883, 0.565, 0.5216], ["Ti", 0.9299, 0.7174, 0.3095], ["Ti", 0.6794, 0.4156, 0.5913], ["La", 0.2174, 0.7489, 0.4209], ["O", 0.0294, 0.6439, 0.9989], ["Ti", 0.472, 0.8957, 0.4014], ["Ti", 0.1596, 0.5779, 0.067], ["O", 0.9007, 0.7857, 0.1592], ["La", 0.6189, 0.3507, 0.1827], ["O", 0.9837, 0.0542, 0.1451], ["O", 0.2088, 0.7091, 0.1711], ["Ti", 0.9778, 0.4564, 0.2888], ["Ti", 0.0155, 0.5695, 0.5493], ["O", 0.7859, 0.961, 0.0171], ["O", 0.8404, 0.9726, 0.6959], ["O", 0.5575, 0.0247, 0.3476], ["O", 0.6066, 0.4122, 0.9657], ["Ti", 0.7096, 0.1122, 0.0286], ["La", 0.9438, 0.3865, 0.9778], ["O", 0.972, 0.5017, 0.6985], ["Ti", 0.9613, 0.3357, 0.6465], ["O", 0.6985, 0.7174, 0.0186], ["La", 0.5156, 0.228, 0.8232], ["O", 0.8753, 0.5549, 0.2369], ["Ti", 0.2797, 0.4807, 0.5491], ["La", 0.7694, 0.7236, 0.6502], ["O", 0.8035, 0.3216, 0.6209], ["La", 0.1228, 0.8997, 0.1489], ["La", 0.5266, 0.6078, 0.4162], ["La", 0.4198, 0.0671, 0.1448], ["O", 0.3406, 0.9322, 0.7641], ["O", 0.3085, 0.3261, 0.4625], ["O", 0.9844, 0.2681, 0.7889], ["O", 0.8864, 0.7593, 0.8591], ["La", 0.9883, 0.9698, 0.5256], ["O", 0.3543, 0.8844, 0.2866], ["O", 0.1164, 0.2867, 0.321], ["Ti", 0.6782, 0.9926, 0.6876], ["O", 0.8176, 0.2076, 0.9636], ["O", 0.4123, 0.7611, 0.4997], ["O", 0.6293, 0.7911, 0.7981], ["O", 0.1696, 0.6029, 0.592], ["La", 0.4814, 0.1975, 0.4863], ["O", 0.6551, 0.3341, 0.4229], ["O", 0.8197, 0.7695, 0.4046], ["O", 0.9926, 0.2025, 0.5285], ["O", 0.8117, 0.5361, 0.9724], ["O", 0.3481, 0.1723, 0.6782], ["O", 0.6226, 0.8689, 0.5814], ["O", 0.1016, 0.9092, 0.9294], ["Ti", 0.3456, 0.532, 0.8974], ["O", 0.2081, 0.1067, 0.1779], ["O", 0.9475, 0.4257, 0.4574], ["O", 0.3107, 0.9068, 0.0275], ["O", 0.3036, 0.5455, 0.3969], ["O", 0.9192, 0.3161, 0.2056]]}, "run_times": ["r²SCAN and HSE06 on the channel's crystal in our DFT code (8 atoms): 279 s on 16 vCPUs (AMD EPYC).", "melt, quench and vibrations of the glass with PET-MAD, 6 runs (99 atoms): 1,944 to 2,293 s each on 4 vCPUs (AMD EPYC).", "r²SCAN relaxation of the glass in our DFT code, 6 runs (99 atoms): 175 to 718 s each on 16 vCPUs (AMD EPYC, Intel Xeon).", "levels of the glass in our DFT code, once with HSE06 and twice with dielectric-dependent PBE0, 6 runs (99 atoms): 275 to 429 s each on 16 vCPUs (AMD EPYC, Intel Xeon).", "melt and quench of the insulator on the channel with PET-MAD, 10 runs (232 atoms): 532 to 1,101 s each on 16 vCPUs (AMD EPYC, Intel Xeon).", "r²SCAN relaxation of the stack in our DFT code, 10 runs (232 atoms): 402 to 1,232 s each on 16 vCPUs (AMD EPYC, Intel Xeon)."]}